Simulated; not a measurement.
{"formula": "CsSnBi", "space_group": "P6_3mc", "property": "band gap", "method": {"name": "HSE06, without phonons or spin–orbit coupling, but for the values that name the coupling", "program": "dft", "known_error": "In our tests on 27 semiconductors to which it gave under 1 eV, HSE06 missed the measured gap by 0.2 eV on average."}, "notes": ["HSE06's band edges were sought on its k-mesh, at points where the ground state's bands lie at or near their edges, and where its own levels pointed to a narrower gap. So a place that symmetry doesn't fix is usually taken from those bands, and is only rough.", "The change that spin–orbit coupling makes to the gap is from HSE06 made self-consistent with it.", "In our tests on 16 gaps under 4 eV, HSE06 with the coupling was 0.2 eV narrower than measured on average, and it can be 1 eV narrower in an ionic crystal.", "Coordinates of k are in the reciprocal axes of the conventional cell.", "The remaining notes are on the crystal's structure and ground state.", "The ground state's two gaps alone don't show whether spin–orbit coupling has inverted the bands."], "caution": "Some of these results are doubtful; see the notes after them.", "values": {"band_gap_eV": 0.23, "gap_type": "indirect", "valence_top_at": "near k = (0.06, 0, 0)", "conduction_bottom_at": "Γ", "least_direct_gap_eV": 0.32, "least_direct_gap_at": "near k = (0.04, 0, 0)", "band_gap_with_spin_orbit_eV": 0.15, "least_direct_gap_with_spin_orbit_eV": 0.19}, "structure": {"cell": {"a": 4.575, "c": 14.146}, "sites": [["Cs", "2b", "1/3", "2/3", 0], ["Sn", "2a", 0, 0, 0.2024], ["Bi", "2b", "1/3", "2/3", 0.3035]], "relaxed_in": "r²SCAN+rVV10", "starting_structure": "a calculated one from the Alexandria database"}, "ground_state": {"method": "r²SCAN+rVV10", "program": "dft", "energy_above_hull_meV_per_atom": 12, "band_gap_eV": 0.21, "band_gap_with_spin_orbit_eV": 0.15, "magnetic_order": "none"}, "notes_on_the_results": {"notes": ["At their nearest, the two edges' k-points lie 0.10 Å⁻¹ apart.", "In so narrow a gap the coupling may have inverted the bands, which this calculation doesn't check.", "The remaining notes are on the crystal's structure and ground state.", "The crystal lies 12 meV per atom above another structure of this formula, one from our own calculations in space group Imm2."]}, "run_times": {"this_property": ["HSE06 single point with band energies, 4 runs (6 atoms, 72 k-points): from 26 s (bands at 3 k-points) to 53 s (bands at 14 k-points) on 16 vCPUs, summing to 3.1 min.", "HSE06 single point with band energies, 4 runs (6 atoms, 50 k-points): from 11 s (bands at 3 k-points) to 57 s (bands at 14 k-points) on 16 vCPUs, summing to 1.9 min.", "HSE06+SOC single point with band energies, 6 runs (6 atoms, 50 k-points): from 3.4 min (bands at 4 k-points) to 13 min (bands at 14 k-points) on 16 vCPUs, summing to 56 min.", "Together these used 16 vCPU-hours."]}}